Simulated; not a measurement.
{"formula": "Pt4AgZn8", "space_group": "Pmm2", "property": "optical response and colour of a metal", "method": {"name": "r²SCAN", "program": "dft", "known_error": "In our tests on 21 metals, its reflectance near 633 nm missed the measured one by 4 percentage points in the median, but by 19 to 28 in copper, TiN and AuAl₂, and in an earlier test by 38 in VN."}, "notes": ["The spectrum is that of independent particles, without local fields or spin–orbit coupling. The free electrons' damping isn't calculated, but taken as 0.1 eV. The transitions between bands are smeared by 0.1 eV, and their lifetimes, which would smooth peaks and dips, are left out.", "A reflectance is a flat surface's at normal incidence, and the colour is that of its mirror reflection in daylight. They and ε are means over polarisations. The film is free-standing and has that mean ε, and the sunlight is AM1.5G. The sphere is far smaller than the wavelength, and a value for a range is a mean over photon energy.", "The lowest plasmon is taken as the first energy at which ε₁ rises through zero with an ε₂ under 2, or under 5 if that zero is sharp. The strongest peak of energy loss can lie far higher. Over 8 eV ε₁ often grazes zero, so the plasmon can be many eV wide, and another zero could have counted. Its energy hasn't been tested against measurement."], "structure": {"cell": {"a": 2.796, "b": 4.277, "c": 16.151}, "sites": [["Pt", "1a", 0, 0, 0], ["Pt", "1b", 0, 0.5, 0.185], ["Pt", "1c", 0.5, 0, 0.4208], ["Pt", "1d", 0.5, 0.5, 0.6193], ["Ag", "1a", 0, 0, 0.7218], ["Zn", "1a", 0, 0, 0.2813], ["Zn", "1a", 0, 0, 0.5653], ["Zn", "1b", 0, 0.5, 0.476], ["Zn", "1b", 0, 0.5, 0.8155], ["Zn", "1c", 0.5, 0, 0.1378], ["Zn", "1c", 0.5, 0, 0.8667], ["Zn", "1d", 0.5, 0.5, 0.0289], ["Zn", "1d", 0.5, 0.5, 0.3263]], "relaxed_in": "r²SCAN", "starting_structure": "a calculated one from the Alexandria database"}, "values": {"unscreened_plasma_energy_of_free_electrons_eV": 5.74, "least_unscreened_plasma_energy_over_polarisations_eV": 4.52, "polarisation_of_plasmon_and_onset": "along b", "lowest_plasmon_eV": 13.2, "interband_onset_eV": null, "reflectance_percent": {"450 nm": 54, "550 nm": 61, "633 nm": 65, "650 nm": 66}, "permittivity_at_633_nm": {"ε1": -10, "ε2": 15}, "interband_ε2": {"0.5 eV": 100, "0.75 eV": 58, "1 eV": 33, "1.25 eV": 25, "1.5 eV": 22, "2 eV": 14, "3 eV": 11, "5 eV": 6.8}, "plasmonic_quality_−ε1/ε2_at_633_nm": 0.65, "colour_CIELAB": {"L*": 82, "a*": 2, "b*": 6, "C*": 6}, "sunlight_absorbed_by_an_opaque_piece_percent": 33, "daylight_through_a_10_nm_film_percent": 31, "width_of_hyperbolic_range_eV": 0.0, "absorption_of_a_small_sphere_in_water_um2_per_um3": {"400 to 700 nm": 18, "700 to 1350 nm": 4.7}, "mean_interband_ε2_from_800_to_2500_nm": 43}, "ground_state": {"method": "r²SCAN", "program": "dft", "energy_above_hull_meV_per_atom": 93, "magnetic_order": "none"}, "notes_on_the_results": {"notes": ["The free electrons' plasma energy is 5.74 eV (5.3 along a, 7.1 along b and 4.5 along c). The plasmon is given for light polarised along b, where the crystal conducts best. That polarisation's ε₁ first rises through zero at 7.30 eV, but with an ε₂ of 4.0 that is too damped to count as a plasmon. With such a loss a zero counts only if its width is under a fifth of its energy, and this one's width is more than that energy. The lowest zero that is sharp, or has little loss, is the plasmon at 13.20 eV.", "For light polarised along b, the ε₂ of the transitions between bands is already over 1 at 0.3 eV, the lowest energy that is looked at, so no onset is given. A clear window, in which it stays under 1 just above the plasmon, is looked for only where the plasmon lies under 5 eV.", "At 633 nm, by axis, ε is 2.5 + 15i along a, −16 + 10i along b and −17 + 21i along c. Depending on the polarisation, it reflects 46% along a, 78% along b and 72% along c, a contrast of 32 points.", "The absorption of a small sphere of it in water has no strong, clear peak between 0.5 and 5 eV, but rises to 75 μm² per μm³ by 5 eV. The sphere's plasmon needs ε₁ near −3.5 and a small ε₂.", "From 1.52 eV to 4.20 eV, ε₁ is negative for one polarisation and positive for another, and that is the widest of several such stretches. But to count as hyperbolic it has to be larger in size than ε₂ in both, and no such range is 0.05 eV wide. Within that stretch it comes nearest at 1.72 eV, where ε is 3.9 + 14i along a, −21 + 13i along b and −20 + 28i along c."]}, "run_times": {"this_property": ["r²SCAN single point with independent-particle optics (13 atoms, 308 k-points, 154-point k-mesh for the optics, 177 bands, k·p interpolation between the k-points): 4.8 min on 4 vCPUs (Intel Xeon)."]}}